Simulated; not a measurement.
{"formula": "HgNi5Br12", "space_group": "C2/m", "property": "magnetic ground state among collinear orders", "method": {"name": "r²SCAN+U+rVV10 (U = 2.4 eV on Ni)", "program": "dft", "known_error": "On oxides and halides with a U in our tests, it told rightly whether a magnet has a net moment or is an antiferromagnet in 158 of 184, missed measured ordered moments by 0.3 μB on average, and gave an order to 10 of 11 that really have none. Its competing phases and elements may have used any of our builds. Put on one zero, their energies agreed within 0.13 meV per atom in nine of ten, but about one magnetic run in fifty ended in another state."}, "notes": ["The moments are spins alone, and a site's is that within a sphere whose radius is about 0.4 of its atom's shortest bond.", "A label such as Ni1 counts that element's sites, in the structure's order.", "The values with spin–orbit coupling rest on a further run, with no atom moved and the spins started along c. All the others leave it out.", "In our tests on five chlorides and bromides, the gap in r²SCAN with a U was up to 1.5 eV too narrow.", "With spin–orbit coupling a gap in r²SCAN+U+rVV10 is usually too narrow, so it needn't be nearer the real one than the gap without."], "caution": "Some of these results are doubtful; see the notes after them.", "structure": {"cell": {"a": 6.452, "b": 11.175, "c": 12.47, "beta": 99.93}, "sites": [["Hg", "2a", 0, 0, 0], ["Ni", "2d", 0, 0.5, 0.5], ["Ni", "4g", 0, 0.3333, 0], ["Ni", "4h", 0, 0.1665, 0.5], ["Br", "4i", 0.1279, 0, 0.3845], ["Br", "4i", 0.32, 0, 0.8776], ["Br", "8j", 0.1287, 0.3335, 0.3858], ["Br", "8j", 0.2212, 0.1804, 0.1225]], "relaxed_in": "r²SCAN+U+rVV10 (U = 2.4 eV on Ni)", "starting_structure": "a calculated one from the Alexandria database"}, "values": {"magnetic_order": "ferrimagnetic", "kind_of_order_is_decided_in_this_method": true, "net_moment_μB_per_formula_unit": 2.0, "magnetisation_T": 0.053, "site_moments_μB": {"Ni1": 1.63, "Ni2": -1.62, "Ni3": 1.63, "Br1": 0.14, "Br2": -0.09, "Br3": 0.14, "Br4": -0.09}, "with_spin_orbit": {"sizes_of_spin_moments_μB": {"Ni": 1.63}, "net_spin_moment_μB_per_formula_unit": 2.0}, "without_it_on_the_same_k_points": {"sizes_of_spin_moments_μB": {"Ni": 1.63}, "net_spin_moment_μB_per_formula_unit": 2.0}, "list_of_orders": [{"order": "the ground state's order (spins opposed in none of the Ni3–Ni3 pairs at 3.73 Å, none of the Ni2–Ni2 pairs at 3.73 Å and all of the Ni1–Ni2 pairs at 6.52 Å)", "energy_meV_per_magnetic_atom": -2.0}, {"order": "spins opposed in none of the Ni3–Ni3 pairs at 3.73 Å, none of the Ni2–Ni2 pairs at 3.73 Å and half of the Ni1–Ni2 pairs at 6.52 Å", "energy_meV_per_magnetic_atom": -1.0}, {"order": "parallel spins", "energy_meV_per_magnetic_atom": 0}, {"order": "spins opposed in all of the Ni3–Ni3 pairs at 3.73 Å, none of the Ni2–Ni2 pairs at 3.73 Å and all of the Ni1–Ni2 pairs at 6.52 Å", "energy_meV_per_magnetic_atom": 4.5}]}, "ground_state": {"method": "r²SCAN+U+rVV10", "program": "dft", "energy_above_hull_meV_per_atom": 17}, "notes_on_the_results": {"notes": ["By their coarse meshes of k-points, the list's energies can be several meV off.", "Spins are parallel out to 6.45 Å, and opposed in all of the Ni1–Ni2 pairs at 6.51 Å and in all of the Ni2–Ni3 pairs at 6.51 Å.", "This is the lowest state found from 35 collinear starts. The list's distances and energies, per Ni, are from rougher runs with fewer k-points, on the structure relaxed from parallel spins. With the two compared states relaxed and with the full k-points, this state lies 2.0 meV per Ni below parallel spins. The list leaves out further states, from +2.2 up."]}}